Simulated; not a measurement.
{"formula": "InN", "space_group": "P6_3mc", "property": "a dopant's or impurity's charge states, levels and formation energy", "of": {"defect": "Pb on In's site"}, "series": ["Guests on In's site in InN (P6_3mc)", "Pb on In's site in different crystals"], "results": {"r²SCAN": {"method": {"name": "r²SCAN supercell at one k-point, searched from several starting structures in PBEsol, corrected for its size, and set against HSE06's band edges, with the energies of the states that are stable or nearly so from a larger supercell of 140 atoms at four k-points", "program": "VASP 6.6.1 for the supercells and the alignment of the band edges, and our DFT code for the host's permittivities, gap in HSE06 and competing phases, with our own scripts for the search, the relaxations and the size correction", "known_error": "As it's run here, 16 levels of single donors were 0.12 eV from measured ones on average, or 39% of their mean depth. It gave no value for 4 more, which may be the harder ones. For impurities of all sorts it missed our pass mark in Ge, since it lacked over a fifth of the levels and it often mistook the change from one guest to another: 29 levels were 24% of the gap off on average, and mostly too high. The tests of the method as it's run here weren't blind: the calculation, and our rules for which values count, were refined after results on those cases had been seen, though nothing was fitted to them. With earlier builds and no larger supercell, a blind test missed our pass mark on 20 donors, whose depths were 0.15 eV from measured ones on average (75% of the mean depth). Formation energies were checked only for 8 interstitial 3d metals in Si, and were 0.43 eV (16%) from measured ones on average, and mostly too low.", "formation_energies": "They are VASP's, all lowered by 0.01 eV, which is our DFT code's difference from it on single points at a charge of +1, each with its own elements. That is because VASP's PAW files here are lighter."}, "values": {"host_band_gap_in_HSE06_eV": 0.68, "stable_charges": [1, 0], "further_charges_may_be_stable": true, "transition_levels": [{"charges": "+1/0", "rests_on": "a hydrogen-like model with r²SCAN's band mass", "above_valence_band_eV": 0.67, "below_conduction_band_eV": 0.01, "kind": "shallow donor"}], "formation_energy_with_fermi_level_at_valence_band_top_eV": {"+1": 0.35, "0": 1.03}, "formation_energy_with_fermi_level_in_mid_gap_eV": 0.69, "growth_for_these_energies": {"chemical_potentials_from_elements_at_0_K_eV": {"Pb": 0.0, "In": 0.0}, "in_equilibrium_with": ["elemental In", "elemental Pb"]}}, "bader_charges": {"method": "Bader's partition of r²SCAN's density in our DFT code, on VASP's structures and spins, in units of e. They are usually much smaller than formal charges.", "by_the_cell's_charge": {"+1": {"guest": 1.56, "atom_that_it_replaces": 1.55, "nearest_neighbours": [{"element": "N", "count": 4, "mean_charge": -1.46, "in_the_perfect_crystal": -1.55}]}}}, "second_code": {"method": "Our DFT code repeated the stable states in r²SCAN as single points on VASP's structures and spins, with its own PAW files and its own energies of the elements. It then searched each for a lower electronic state, with the spin free and the atoms held. The structures, the band edges, any change in a larger supercell and any hydrogen-like estimate are taken from the first calculation, so those aren't checked.", "formation_energy_from_the_elements_in_mid_gap": {"VASP_eV": 0.71, "dft_eV": 0.69, "difference_as_percent": -2.1}, "search_by_charge": {"+1": "It found no state more than 0.05 eV lower."}}}, "HSE06": {"method": {"name": "HSE06 supercell at one k-point, with the atoms relaxed from where r²SCAN left them after a search in PBEsol, and corrected for its size, with r²SCAN's changes of energy in a larger supercell of 140 atoms at four k-points", "program": "Our DFT code, after the semilocal runs in VASP 6.6.1, with our own scripts for the search, the relaxations and the size correction", "known_error": "As it's run here, 19 levels of single donors were 0.10 eV from measured ones on average, or 32% of their mean depth. It gave no value for 1 more, which may be the harder ones. For impurities of all sorts it missed our pass mark in Ge, since it lacked over a fifth of the levels and it often mistook the change from one guest to another: 30 levels were 24% of the gap off on average, and mostly too high. The tests of the method as it's run here weren't blind: the calculation, and our rules for which values count, were refined after results on those cases had been seen, though nothing was fitted to them. With an earlier build of VASP, no larger supercell and the atoms held, a blind test missed our pass mark on 20 donors, whose depths were 0.13 eV from measured ones on average (59% of the mean depth)."}, "values": {"host_band_gap_eV": 0.68, "stable_charges": [1, 0], "further_charges_may_be_stable": true, "transition_levels": [{"charges": "+1/0", "rests_on": "a hydrogen-like model with r²SCAN's band mass", "above_valence_band_eV": 0.68, "below_conduction_band_eV": 0.0, "kind": "shallow donor"}]}}, "DD-RSH-CAM": {"method": {"name": "DD-RSH-CAM supercell at one k-point, with the atoms relaxed from where r²SCAN left them after a search in PBEsol, and corrected for its size, with r²SCAN's changes of energy in a larger supercell of 140 atoms at four k-points", "program": "Our DFT code, after the semilocal runs in VASP 6.6.1, with our own scripts for the search, the relaxations and the size correction", "known_error": "As it's run here, 20 levels of single donors were 0.15 eV from measured ones on average, or 50% of their mean depth, and mostly too deep. For impurities of all sorts it missed our pass mark in Ge, since it lacked over a fifth of the levels and it often mistook the change from one guest to another: 30 levels were 23% of the gap off on average, and mostly too high. The tests of the method as it's run here weren't blind: the calculation, and our rules for which values count, were refined after results on those cases had been seen, though nothing was fitted to them. With an earlier build of VASP, no larger supercell and the atoms held, a blind test missed our pass mark on 17 donors, whose depths were 0.19 eV from measured ones on average (79% of the mean depth)."}, "values": {"host_band_gap_eV": 0.68, "stable_charges": [1, 0], "further_charges_may_be_stable": true, "transition_levels": [{"charges": "+1/0", "rests_on": "a hydrogen-like model with r²SCAN's band mass", "above_valence_band_eV": 0.68, "below_conduction_band_eV": 0.0, "kind": "shallow donor"}]}}}, "agreement": "The functionals r²SCAN, HSE06 and DD-RSH-CAM agree that this defect can turn positive (a donor level), and that it is stable at a charge of +1 and 0. A level counts here however deep it is, and needn't dope the crystal. Further charges may be stable in each. The one level that can be compared is (+1/0): r²SCAN, HSE06 and DD-RSH-CAM make it shallow by the same hydrogen-like model, and differ by 1% of the gap. These results aren't independent: the hybrids start from r²SCAN's structures and spins, or from each other's, and try no other charge, and r²SCAN takes HSE06's band edges.", "formation_energy_from_the_elements_in_mid_gap": {"about": "The guest comes from its element at 0 K, and any atom that it replaces returns to its own, so no compound limits their chemical potentials. The Fermi level is in the middle of HSE06's gap, and each method has its own lowest charge there. The elements have r²SCAN's structures and magnetic orders in each method, but for weak moments and moves worth under 0.05 eV, and any change that r²SCAN found in a larger supercell is added in each. Unless it's noted otherwise, the r²SCAN and rev-vdW-DF2 values are VASP's, shifted by our DFT code's difference from it on single points in r²SCAN. The HSE06 value comes from the same code and supercells as its levels, with no dispersion forces. The rev-vdW-DF2 value comes from single points in VASP on r²SCAN's structures and spins, at each charge within 0.5 eV of the lowest in r²SCAN. HSE06's and rev-vdW-DF2's formation energies haven't been checked against measurements.", "r²SCAN": {"program": "VASP, shifted towards our DFT code", "charge": 1, "energy_eV": 0.69}, "HSE06": {"program": "our DFT code", "charge": 1, "energy_eV": 0.72, "by_charge_with_fermi_level_at_valence_band_top_eV": {"+1": 0.38}}, "rev-vdW-DF2": {"program": "VASP, shifted towards our DFT code", "charge": 1, "energy_eV": 0.61}, "agreement": {"on_the_sign": "they agree", "spread_eV": 0.11, "spread_as_percent_of_the_mean_size": 16}}, "explaining_quantities": {"about": "These are for the first supercell, and the charges that came out stable, except those whose energy is only an estimate. Each functional relaxes from the last one's structure, and stops once it's predicted to gain under 8 meV more (16 in r²SCAN, after its first step), so distances may be a few hundredths of an Å off its own minimum, or still the last one's. One k-point can split bonds that should be equal, by as much as 6% for a soft centre in a narrow gap, and so a splitting of that size doesn't show a real distortion. A guest's move off its site may be false too. Orbitals are Kohn–Sham ones at the supercell's one k-point, which misses the band edges, and count from that functional's own valence-band top with no correction for the cell's charge, so they aren't transition levels. The nearest atoms needn't all be bonded.", "host_band_edges_on_r²SCAN's_structure_with_the_mean_potentials_aligned": {"r²SCAN": {"valence_band_top_eV": 0.0, "conduction_band_bottom_eV": 0.08}, "HSE06": {"valence_band_top_eV": -0.49, "conduction_band_bottom_eV": 0.19}}, "host_static_permittivity_in_HSE06_principal_values": [12.0, 12.0, 13.5], "r²SCAN": {"moments_and_shares": "within VASP's atomic spheres", "nearest_atoms_of_the_replaced_atom_Å": {"N": [2.16, 2.16, 2.16, 2.17]}, "by_charge": {"+1": {"no_atom_moved_in_this_functional": true, "nearest_atoms_Å": {"N": [2.18, 2.18, 2.18, 2.19]}, "guest_off_its_site_Å": 0.0, "largest_move_of_a_host_atom_Å": 0.04, "the_cell's_moment_μB": 0, "highest_filled_orbital": {"eV": -0.17, "percent_on_the_guest": 0}, "lowest_empty_orbital": {"eV": 1.21, "percent_on_the_guest": 4}}}}, "HSE06": {"moments_and_shares": "Hirshfeld's and Voronoi's, in our DFT code", "nearest_atoms_of_the_replaced_atom_Å": {"N": [2.16, 2.16, 2.16, 2.17]}, "by_charge": {"+1": {"nearest_atoms_Å": {"N": [2.17, 2.17, 2.17, 2.18]}, "guest_off_its_site_Å": 0.01, "largest_move_of_a_host_atom_Å": 0.04, "the_cell's_moment_μB": 0, "highest_filled_orbital": {"eV": -0.22, "percent_on_the_guest": 0}, "lowest_empty_orbital": {"eV": 1.83, "percent_on_the_guest": 4}}}}, "DD-RSH-CAM": {"moments_and_shares": "Hirshfeld's and Voronoi's, in our DFT code", "nearest_atoms_of_the_replaced_atom_Å": {"N": [2.16, 2.16, 2.16, 2.17]}, "by_charge": {"+1": {"nearest_atoms_Å": {"N": [2.17, 2.17, 2.17, 2.18]}, "guest_off_its_site_Å": 0.01, "largest_move_of_a_host_atom_Å": 0.04, "the_cell's_moment_μB": 0, "highest_filled_orbital": {"eV": -0.24, "percent_on_the_guest": 0}, "lowest_empty_orbital": {"eV": 2.02, "percent_on_the_guest": 3}}}}}, "structure": {"host": {"relaxed_in": "r²SCAN", "relaxed_by": "our DFT code", "cell": {"a": 3.547, "c": 5.722}, "sites": [["In", "2b", "1/3", "2/3", 0], ["N", "2b", "1/3", "2/3", 0.3794]], "starting_structure": "a measured one from the Crystallography Open Database"}, "defect_in_r²SCAN": {"supercell_vectors_Å": [[10.642, 0.0, 0.0], [5.321, 9.217, 0.0], [0.0, 0.0, 11.444]], "the_16_nearest_atoms_from_the_guest_by_charge_Å": {"+1": [["N", -1.79, -1.04, -0.7], ["N", 1.79, -1.04, -0.7], ["N", 0.0, 2.07, -0.7], ["N", -0.01, 0.0, 2.19], ["N", -0.01, -0.01, -3.53], ["In", -0.01, 2.05, -2.9], ["In", 1.79, -1.05, 2.88], ["In", 1.77, -1.04, -2.89], ["In", -0.01, 2.07, 2.89], ["In", -1.8, -1.04, 2.88], ["In", -1.79, -1.04, -2.89], ["In", -3.57, 0.01, 0.01], ["In", 3.57, 0.01, 0.01], ["In", 1.79, 3.09, 0.01], ["In", -1.77, -3.1, 0.01], ["In", -1.8, 3.09, 0.01]]}}}, "notes": {"on all the methods": ["Charges from +1 to −1 were calculated, in a supercell of 72 atoms whose images lie 10.6 Å apart. There, at one mean-value k-point, away from Γ, VASP relaxed 14 defect structures with PBEsol, and then, with r²SCAN, the best at each charge that the defect held. A relaxation stops, often at its first step in the second functional, once it is predicted to gain under 4 meV more in the first or 8 meV in the second (16 after its first step), and that gain is counted. One that runs out of steps may have up to 50 meV left. The size correction (after Kumagai and Oba) uses a static permittivity of 12.0 to 13.5 by axis, from our DFT code's perturbation theory with HSE06. That permittivity may not be converged. Of the structures in PBEsol, 4 began from random distortions, at a charge of +1. Where PBEsol left other forms near the best there, the lowest few were relaxed in r²SCAN too. That stage found no clearly lower state that is counted.", "Spin–orbit coupling is left out, and could move a level in the 6p shell of Pb by half an eV or more, though hardly one in its 6s shell. At a charge of −1 the extra electrons spread widely from each of the search's usual starting structures that settled in PBEsol, whose conduction band lies too low. So four distorted starting structures were relaxed again at a k-point where that band lies 1.12 eV higher. None gave a settled structure with those electrons localised in the gap. A DX centre isn't ruled out.", "With so narrow a gap in r²SCAN the bands are far from parabolic, so the band mass is rough, and so is a shallow level's depth.", "Only the nearest neighbours are listed, so longer bonds may be left out.", "Every value leaves out spin–orbit coupling.", "The host was relaxed with its symmetry kept. On a coarser k-mesh that both codes took, VASP's gap with the supercell's PAW files differs from our DFT code's in HSE06 by −0.010 eV (−1.4%), and in DD-RSH-CAM by +0.002 eV (+0.3%).", "DD-RSH-CAM's share of exact exchange comes from the electronic permittivity in HSE06, since r²SCAN nearly closes the gap, and wasn't made self-consistent. Fitted to the screening in the random-phase approximation on r²SCAN's bands, its inverse range is 1.35 Å⁻¹.", "The search can still miss a lower structure. In 91 settled defects of a random sample, twelve further random starting structures at each charge that they held lowered the least energy at some Fermi level by over 0.1 eV in 11, in r²SCAN's first supercell. The median of those falls was 0.4 eV (17% of the gap), and the largest 1.9 eV. Counting unstable charges too, 27 of 424 states fell by over 0.1 eV. This record's values include no such further random structures.", "To scale any error here, 0.1 eV is 15% of this crystal's gap in HSE06. The tests and other runs of ours that the methods' notes cite mostly used earlier builds of the programs."], "on r²SCAN": ["Aligned by the mean electrostatic potential, HSE06's valence-band top lies 0.49 eV below r²SCAN's, and its conduction-band bottom 0.11 eV above r²SCAN's, whose gap is 0.08 eV with the supercell's settings. Unless it is said below, a deep level stays put while those edges move, so its depth changes by that edge's shift.", "With r²SCAN, VASP also relaxed the states that are stable or nearly so in a larger supercell, of 140 atoms whose images lie 13.6 Å apart, and corrected them likewise. That changed their energies by −0.03 eV at +1. In that cell they and the perfect crystal were last relaxed with four k-points in place of one, which by itself changed their energies by up to 0.01 eV. The results include those changes, while the structures are the first cell's. Any other charge takes the change of the nearest one that was repeated. Counting from the valence-band top, the first cell alone gave (+1/0) shallow, under 0.01 eV from the conduction-band bottom by a hydrogen-like model.", "The level (+1/0) is shallow: no deeper state of its electron was found by a search that began in PBEsol, and a hydrogen-like model with a calculated band mass of 0.062 free-electron masses binds it by under 0.01 eV.", "At a charge of +1, it has 4 N at 2.18 Å, where In had 4 N at 2.16 Å.", "By these energies the crystal can't form from N₂ at 1000 K and 1 bar (−1.03 eV for N), so the growth that needs the least of that gas is taken, whether or not it is the best.", "The chemical potentials rest on energies at 0 K in r²SCAN, by our DFT code, of the elements, the host and any competing phases, each relaxed within its symmetry and searched for lower magnetic states in small cells. Those phases were picked from lists of known and predicted crystals by earlier calculations and learned potentials' estimates, so one may have been missed. Unmeasured cells that seem to be only the host with a little of the guest weren't counted."], "on HSE06": ["Our DFT code then relaxed the perfect cell and two of the defect's structures in HSE06, on the same lattice. The perfect cell's atoms hardly moved. The valence-band top and the gap of 0.68 eV are HSE06's by our DFT code for the crystal's own cell, whose atoms were relaxed likewise, but on a k-mesh and with its symmetry kept. That hardly changed the gap.", "At each structure's end our DFT code searched for a lower electronic state, with the net spin free. The atoms were held in that search, so it can miss a state that is lower only once they have moved. For the states that count it found none more than 0.03 eV lower.", "With r²SCAN, VASP also relaxed the states that are stable or nearly so in a larger supercell, of 140 atoms whose images lie 13.6 Å apart, and corrected them likewise. That changed their energies by −0.03 eV at +1. In that cell they and the perfect crystal were last relaxed with four k-points in place of one, which by itself changed their energies by up to 0.01 eV. HSE06 wasn't run in that cell, and its energies at those charges are given the same changes. Any other charge takes the change of the nearest one that was repeated.", "As the Fermi level rises through the gap, the defect's charge goes from +1 to 0. (+1/0) is shallow: no deeper state of its electron was found, and a hydrogen-like model with a calculated band mass of 0.062 free-electron masses binds it by under 0.01 eV. No negative state was found to be stable in the gap.", "Counting from the valence-band top, the study from r²SCAN's energies, in the same gap, has (+1/0) shallow, under 0.01 eV from the conduction-band bottom by a hydrogen-like model.", "At a charge of +1, it has 4 N at 2.18 Å, where In had 4 N at 2.16 Å.", "The defect's own relaxation in HSE06 gained 0.00 eV at +1 and 0.00 eV at 0.", "A shallow level's depth isn't the hybrid's own, since the model takes the mass and permittivity that the study in r²SCAN used."], "on DD-RSH-CAM": ["Our DFT code then relaxed the perfect cell and two of the defect's structures in DD-RSH-CAM, on the same lattice. The perfect cell's atoms hardly moved. The valence-band top and the gap of 0.68 eV are DD-RSH-CAM's by our DFT code for the crystal's own cell, whose atoms were relaxed likewise, but on a k-mesh and with its symmetry kept. That hardly changed the gap. DD-RSH-CAM's share of exact exchange falls from 100% at short range to 14% at long range, which is the inverse of the crystal's electronic permittivity, and is half way between at 0.4 Å.", "At each structure's end our DFT code searched for a lower electronic state, with the net spin free. The atoms were held in that search, so it can miss a state that is lower only once they have moved. For the states that count it found none more than 0.03 eV lower.", "With r²SCAN, VASP also relaxed the states that are stable or nearly so in a larger supercell, of 140 atoms whose images lie 13.6 Å apart, and corrected them likewise. That changed their energies by −0.03 eV at +1. In that cell they and the perfect crystal were last relaxed with four k-points in place of one, which by itself changed their energies by up to 0.01 eV. DD-RSH-CAM wasn't run in that cell, and its energies at those charges are given the same changes. Any other charge takes the change of the nearest one that was repeated.", "As the Fermi level rises through the gap, the defect's charge goes from +1 to 0. (+1/0) is shallow: no deeper state of its electron was found, and a hydrogen-like model with a calculated band mass of 0.062 free-electron masses binds it by under 0.01 eV. No negative state was found to be stable in the gap.", "Counting from the valence-band top, the study from r²SCAN's energies, in HSE06's gap of 0.7 eV, has (+1/0) shallow, under 0.01 eV from the conduction-band bottom by a hydrogen-like model.", "At a charge of +1, it has 4 N at 2.17 Å, where In had 4 N at 2.16 Å.", "In DD-RSH-CAM some of the charge is in a band at a charge of 0, so that state is left out.", "The defect's own relaxation in DD-RSH-CAM gained 0.00 eV at +1.", "These further numbers aren't settled. A state at a charge of 0 isn't counted, since some of the charge is in a band. If it is counted, then by DD-RSH-CAM's own states, at +1 and 0, (+1/0) lies 0.97 eV inside the conduction band. The energy of so spread an electron depends on the cell. At its one k-point, the perfect crystal's lowest empty level lies 1.47 eV above the conduction-band bottom, and the electron gains up to 0.24 eV by exchange with itself.", "A shallow level's depth isn't the hybrid's own, since the model takes the mass and permittivity that the study in r²SCAN used."]}, "run_times": ["HSE06 single point, with a search for lower states, in our DFT code (72 atoms): 283 s on 8 vCPUs (AMD EPYC).", "HSE06 relaxation, with a search for lower states, in our DFT code, 3 runs (72 atoms): 118 to 1,006 s each on 8 vCPUs (AMD EPYC, Intel Xeon).", "HSE06 band edges of the host in our DFT code (4 atoms): 7 s on 16 vCPUs (AMD EPYC).", "HSE06 relaxation of the host's own cell in our DFT code (4 atoms): 11 s on 8 vCPUs (AMD EPYC).", "DD-RSH-CAM single point, with a search for lower states, in our DFT code (72 atoms): 389 s on 8 vCPUs (AMD EPYC).", "DD-RSH-CAM relaxation, with a search for lower states, in our DFT code, 3 runs (72 atoms): 257 to 1,685 s each on 8 vCPUs (AMD EPYC, Intel Xeon).", "DD-RSH-CAM band edges of the host in our DFT code, 2 runs (4 atoms): 10 to 19 s each on 16 vCPUs (AMD EPYC, Intel Xeon).", "DD-RSH-CAM relaxation of the host's own cell in our DFT code (4 atoms): 12 s on 8 vCPUs (AMD EPYC).", "HSE06 single point of a reference in our DFT code, 2 runs (1 atoms): 24 to 34 s each on 8 vCPUs (AMD EPYC).", "r²SCAN single point, with a search for lower states, in our DFT code, 2 runs (72 atoms): 39 to 156 s each on 8 vCPUs (AMD EPYC, Intel Xeon).", "r²SCAN single point of a reference in our DFT code, 2 runs (1 atoms): 3 to 5 s each on 8 vCPUs (AMD EPYC)."]}